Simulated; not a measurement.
{"formula": "TmPO4", "space_group": "I4_1/amd", "property": "the elastic constants, and the bulk, shear and Young's moduli, in a hybrid", "method": {"name": "small strains in a hybrid, starting from the crystal as relaxed in r²SCANh", "program": "dft", "run_in": "r²SCANh", "as_run": ["The DFT code strained the relaxed crystal in r²SCANh. Its stresses are corrected for a coarse k-mesh by runs of r²SCAN."], "in_general": "The crystal is strained slightly along each independent direction, in the hybrid that relaxed it and its own magnetic order. Each cell's atoms are relaxed on a coarse k-mesh, and r²SCAN's change of stress on a fine one corrects for that, except in a magnetic or correlated insulator, or where a strain nearly closes r²SCAN's gap. The moduli are Hill's means at 0 K. The DFT code relaxes the crystal and each strained cell's atoms, and gives the stresses. Our own scripts combine them and fit the constants.", "caveats": ["Our PAW files hold the 4f electrons of Tm in the core, as those of a trivalent ion, so its 4f moments and levels are left out unless a method treats that shell by name."]}, "notes": ["The DFT code strained the relaxed crystal in r²SCANh. Its stresses are corrected for a coarse k-mesh by runs of r²SCAN."], "caution": "Some of these results are doubtful; see the notes after them.", "values": {"bulk_modulus_in_GPa": 167, "shear_modulus_in_GPa": 77, "Young's_modulus_in_GPa": 201}, "structure": {"origin_choice": 2, "cell": {"a": 6.787, "c": 5.937}, "sites": [["Tm", "4a", 0, 0.75, 0.125], ["P", "4b", 0, 0.25, 0.375], ["O", "16h", 0, 0.0737, 0.213]], "relaxed_in": "r²SCANh", "starting_structure": "a measured one from the Crystallography Open Database"}, "notes_on_the_results": {"notes": ["Elastic constants in GPa (atoms relaxed under strains of about 1%, x along a and y in the plane of a and b): C₁₁ = 315, C₁₂ = 34.8, C₁₃ = 109, C₃₃ = 410, C₄₄ = 89.4, C₆₆ = 23.4.", "A polycrystal, by Hill's mean: bulk modulus 167 GPa, shear modulus 77.5 GPa, Young's modulus 201 GPa, Poisson's ratio 0.30. The crystal is so anisotropic that the mean is only a rough guide, since Reuss's and Voigt's bounds put the shear modulus between 61.9 and 93.0 GPa.", "Held at the hybrid's lattice and not its own, and with its atoms relaxed, r²SCAN gives a bulk modulus of 170 GPa and a shear modulus of 77.0 GPa."]}, "run_times": {"this_calculation": ["r²SCAN relaxation in a fixed cell for the elastic constants, 3 runs (12 atoms, 5×5×5 k-mesh): from 8 s (3 steps) to 11 s (4 steps) on 4 vCPUs (AMD EPYC), summing to 30 s.", "r²SCAN relaxation in a fixed cell for the elastic constants, 2 runs (12 atoms, 5×5×5 k-mesh, 5 steps): 8 to 14 s each on 16 vCPUs.", "r²SCANh relaxation in a fixed cell for the elastic constants, 4 runs (12 atoms, 3×3×3 k-mesh): from 35 s (3 steps) to 48 s (4 steps) on 16 vCPUs, summing to 2.8 min.", "r²SCAN single point for the elastic constants, 8 runs (12 atoms): from 4 s (3×3×3 k-mesh) to 7 s (5×5×5 k-mesh) on 4 vCPUs (AMD EPYC), summing to 39 s.", "Together these used 54 vCPU-minutes."]}}